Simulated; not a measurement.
{"material": "P6/mmm YSi₂(10-11) on P4/mmm NbRu(111)", "family": "joints between two conductors", "design": {"substrate": "NbRu", "film": "YSi2 P6/mmm", "fit": 1}, "method": "One abrupt interface between two stoichiometric slabs in vacuum, at 0 K, with the film strained to the substrate. Indices are on the axes of each space group's standard setting. Each crystal was relaxed beforehand in r²SCAN+rVV10 in VASP. The learned potential PET-MAD ranked its faces and endings, and with D3 chose the arrangement, and but for magnetic metals and some other magnets set the film's thinning and inner displacements and each slab's far face, which DFT holds as they are. r²SCAN+rVV10 in our DFT code (PAW, 480 eV, dipole correction) relaxed up to 6 Å on each side of the interface, and the same atoms of each slab alone, for up to three pairs of endings. The values are those of the pair with the highest work of separation less the cost of its two cuts, which is the potential's less what the bare slabs gain in DFT.", "check_against_measurements": {"summary": "The works were compared with published values for 30 pairs. The 6 pairs of solid elements, whose values rest on estimated surface energies, were 0.27 J/m² off (root mean square), but the 24 of a metal on a carbide, nitride or boride, mostly measured as liquid drops and then raised by 28% (the median by which the solid metals' calculated surface energies exceed their liquids' measured surface tensions), were 1.3 J/m² too high on average, and their differences hardly beat predicting none (1.15 against 1.26 J/m²). The work functions of 41 faces, nearly all of elements, were 0.31 eV off, and 0.11 eV too low on average. Works between other compounds, and the distance, are unchecked. About a fifth of the library was added after this comparison: most of its magnets, ordered alloys and semimetals, every crystal of over 24 atoms, and those with Pr, Nd or a noble gas.", "properties": {"work of separation": {"bar": "missed, with an error in a change of 1.18 J/m², against a bar of 0.45 and 1.44 for predicting no change", "least_change_taken_as_resolved": "1.45 J/m²"}, "contact potential": {"bar": "missed, with an error in a change of 0.41 eV, against a bar of 0.30 and 0.82 for predicting no change", "least_change_taken_as_resolved": "0.45 eV"}}}, "warnings": ["Nothing tests how far the two crystals would react in time, or whether this interface could be grown. Other faces, endings or oxygen contents can give very different values."], "caution": "Some of these results are doubtful; see the notes after them.", "substrate": {"formula": "NbRu", "space_group": "P4/mmm", "lattice_lengths_A": [3.039, 3.039, 3.399], "face": "(111)", "cells_in_the_ending": 1, "outer_planes_before_relaxing": "Ru, Nb at 0.9 Å, Ru at 1.8 Å, Nb at 2.7 Å", "on_the_relaxed_bare_face": "each element's outermost atom lies at a depth of 0.0 Å for Ru and 0.5 Å for Nb", "bare_work_function_eV": 4.41}, "film": {"formula": "YSi2", "space_group": "P6/mmm", "lattice_lengths_A": [4.067, 4.067, 3.975], "face": "(10-11)", "cells_in_the_ending": 1, "outer_planes_before_relaxing": "Si, Y at 0.4 Å, Si at 0.9 Å, Si at 2.6 Å", "on_the_relaxed_bare_face": "each element's outermost atom lies at a depth of 0.0 Å for Si and 0.7 Å for Y", "note": "The lattice lengths are the unstrained crystal's, and the bare levels the strained film's.", "bare_work_function_eV": 4.09}, "fit": "4 cells of YSi₂(10-11) on 5 of NbRu(111), with [01-1-1] along [11-2], in 86.4 Å² and 130 atoms; the film is strained by +0.9% and −0.9% in the plane and +0.4% along its normal", "values": {"work_of_separation_J_per_m2": 3.89, "shortest_distance_across_A": 2.34, "contact_potential_eV": -0.32}, "standard_errors": {}, "definitions": {"work_of_separation_J_per_m2": "The energy to part the interface into two relaxed slabs, with the film still strained.", "shortest_distance_across_A": "The shortest distance between an atom of the substrate and one of the film.", "contact_potential_eV": "The film's work function less the substrate's, on the bare faces that join."}, "search": ["the learned potential PET-MAD, with D3's dispersion, relaxed 32 placings of 2 pairs of endings, and has a work of separation of 3.94 J/m² for this one", "NbRu ends, before relaxing and in one cell of its face, in Ru, Nb at 0.9 Å, Ru at 1.8 Å, Nb at 2.7 Å", "YSi₂ ends, before relaxing and in one cell of its face, in Si, Y at 0.4 Å, Si at 0.9 Å, Si at 2.6 Å"], "other_endings": ["in the same DFT with NbRu ending in Nb, Ru at 0.9 Å, Nb at 1.8 Å, Ru at 2.7 Å, which ranks 0.77 J/m² behind: contact potential +0.59 eV and work of separation 3.18 J/m², with a bare work function of 3.51 eV for NbRu and Si–Ru nearest across (its joined cell's furthest atom, of Si, moved 1.76 Å; less sure, for a rearranged joined cell and the start of a reaction or of mixing)"], "bonding": "shortest distance across 2.34 Å (Si–Ru, the film's atom first); contacts within 1.17 times their covalent radii and 0.7 Å of both atoms' shortest: Si–Ru 18.5 per nm² at 2.34–2.82 Å, Si–Nb 10.4 per nm² at 2.78–3.05 Å, Y–Ru 4.6 per nm² at 2.89–3.12 Å, Y–Nb 4.6 per nm² at 3.08–3.35 Å", "structure": {"cell_A": [[0.0, 8.042, 0.0], [-10.743, 4.021, 0.0], [0.0, 0.0, 38.4]], "symbols": "Nb Ru Nb Ru Nb Ru Nb Ru Nb Ru Nb Ru Nb Ru Nb Ru Nb Ru Nb Ru Nb Ru Nb Ru Nb Ru Nb Ru Nb Ru Nb Ru Nb Ru Nb Ru Nb Ru Nb Ru Nb Ru Nb Ru Nb Ru Nb Ru Nb Ru Nb Ru Nb Ru Nb Ru Nb Ru Nb Ru Nb Ru Nb Ru Nb Ru Nb Ru Nb Ru Si Y Si Si Y Si Si Y Si Si Y Si Si Y Si Si Y Si Si Y Si Si Y Si Si Y Si Si Y Si Si Y Si Si Y Si Si Y Si Si Y Si Si Y Si Si Y Si Si Y Si Si Y Si Si Y Si Si Y Si", "substrate_atoms": 70, "positions_from_the_learned_potential_A": [[-4.29, 4.51, 6.92], [-4.29, 1.8, 7.73], [-6.44, 3.14, 8.36], [-6.44, 8.5, 9.41], [-4.29, 1.84, 10.35], [-6.44, 3.17, 11.17], [-6.45, 8.61, 12.17], [-4.3, 2.01, 13.08], [-6.44, 3.4, 13.88], [-6.45, 8.81, 14.89], [-4.12, 2.14, 15.73], [-6.37, 3.37, 16.46], [-6.3, 8.93, 17.62], [-4.31, 2.47, 18.56], [-2.14, 8.54, 6.92], [-2.14, 5.82, 7.73], [-4.29, 7.16, 8.36], [-4.29, 4.48, 9.41], [-2.15, 5.86, 10.35], [-4.3, 7.19, 11.17], [-4.3, 4.59, 12.17], [-2.15, 6.03, 13.08], [-4.34, 7.4, 13.88], [-4.3, 4.84, 14.9], [-2.09, 6.14, 15.8], [-4.35, 7.41, 16.49], [-4.4, 4.98, 17.62], [-2.31, 6.3, 18.4], [-10.73, 8.54, 6.92], [-10.74, 5.82, 7.73], [-2.14, 3.14, 8.36], [-2.14, 8.5, 9.41], [-10.74, 5.86, 10.35], [-2.15, 3.17, 11.17], [-2.15, 8.61, 12.17], [-0.0, 2.01, 13.08], [-2.12, 3.39, 13.98], [-2.14, 8.61, 14.81], [-0.12, 2.16, 15.75], [-2.21, 3.71, 16.81], [-2.31, 8.9, 17.56], [-0.08, 2.16, 18.2], [-8.58, 4.51, 6.92], [-8.59, 9.84, 7.73], [-10.74, 11.18, 8.36], [-10.74, 8.5, 9.41], [-8.59, 9.88, 10.35], [-10.74, 11.21, 11.17], [-0.0, 4.59, 12.17], [-8.59, 10.05, 13.08], [-10.68, 11.46, 13.93], [-0.0, 4.85, 15.03], [-8.62, 10.19, 15.78], [-10.73, 11.52, 16.71], [-10.7, 8.91, 17.9], [-8.41, 10.35, 18.3], [-6.44, 8.54, 6.92], [-6.44, 5.82, 7.73], [-8.59, 7.16, 8.36], [-8.59, 4.48, 9.41], [-6.44, 5.86, 10.35], [-8.59, 7.19, 11.17], [-8.59, 4.59, 12.17], [-6.45, 6.03, 13.08], [-8.65, 7.44, 13.98], [-8.62, 4.86, 14.99], [-6.55, 6.14, 15.81], [-8.57, 7.59, 16.75], [-8.61, 4.92, 17.8], [-6.38, 6.52, 18.61], [-10.58, 7.89, 31.48], [-0.11, 6.78, 30.76], [-8.52, 8.77, 30.67], [-2.13, 5.88, 28.71], [-10.51, 7.85, 28.3], [-0.15, 6.83, 27.85], [-9.68, 9.81, 26.12], [-2.0, 5.78, 25.68], [-10.43, 7.78, 25.23], [-9.34, 6.79, 23.43], [-9.65, 9.82, 23.13], [-1.89, 5.78, 22.51], [-1.17, 5.14, 20.3], [-4.07, 4.82, 20.65], [-9.57, 9.74, 20.28], [-5.21, 5.88, 31.48], [-5.48, 8.79, 30.76], [-3.15, 6.76, 30.67], [-7.5, 7.89, 28.71], [-5.14, 5.84, 28.3], [-5.52, 8.84, 27.85], [-4.31, 7.8, 26.12], [-7.37, 7.79, 25.68], [-5.06, 5.77, 25.23], [-3.8, 4.75, 23.54], [-4.23, 7.76, 23.06], [-7.3, 7.66, 22.72], [-6.14, 6.69, 20.97], [-9.09, 6.89, 20.34], [-4.24, 7.68, 19.09], [-2.52, 8.9, 31.48], [-2.79, 3.76, 30.76], [-0.46, 1.73, 30.67], [-4.82, 2.86, 28.71], [-2.46, 8.85, 28.3], [-2.84, 3.82, 27.85], [-1.62, 2.77, 26.12], [-4.68, 2.76, 25.68], [-2.37, 8.78, 25.23], [-1.15, 7.83, 23.44], [-1.61, 2.76, 23.01], [-4.59, 2.7, 22.61], [-3.43, 1.63, 20.71], [-6.51, 9.61, 20.69], [-1.97, 3.07, 19.28], [-7.89, 10.91, 31.48], [-8.17, 5.77, 30.76], [-5.84, 3.74, 30.67], [-10.19, 4.87, 28.71], [-7.83, 10.86, 28.3], [-8.21, 5.83, 27.85], [-6.99, 4.78, 26.12], [-10.06, 4.77, 25.68], [-7.75, 10.79, 25.23], [-6.53, 9.74, 23.56], [-6.95, 4.69, 23.07], [-9.89, 4.72, 22.47], [-8.37, 3.91, 20.37], [-0.82, 8.08, 20.21], [-6.4, 3.79, 18.87]], "relaxed_positions_A": [[-4.29, 4.51, 6.92], [-4.29, 1.8, 7.73], [-6.44, 3.14, 8.36], [-6.44, 8.5, 9.41], [-4.29, 1.84, 10.35], [-6.44, 3.17, 11.17], [-6.45, 8.61, 12.17], [-4.3, 2.01, 13.08], [-6.35, 3.46, 14.07], [-6.47, 8.76, 14.76], [-4.32, 2.41, 15.74], [-6.41, 3.99, 16.75], [-6.3, 9.25, 17.5], [-4.29, 2.75, 18.67], [-2.14, 8.54, 6.92], [-2.14, 5.82, 7.73], [-4.29, 7.16, 8.36], [-4.29, 4.48, 9.41], [-2.15, 5.86, 10.35], [-4.3, 7.19, 11.17], [-4.3, 4.59, 12.17], [-2.15, 6.03, 13.08], [-4.31, 7.48, 13.89], [-4.3, 5.13, 15.02], [-2.05, 6.34, 15.79], [-4.32, 7.65, 16.49], [-4.27, 5.22, 17.7], [-2.28, 6.65, 18.37], [-10.73, 8.54, 6.92], [-10.74, 5.82, 7.73], [-2.14, 3.14, 8.36], [-2.14, 8.5, 9.41], [-10.74, 5.86, 10.35], [-2.15, 3.17, 11.17], [-2.15, 8.61, 12.17], [0.0, 2.01, 13.08], [-2.24, 3.47, 14.09], [-2.14, 8.73, 14.75], [-0.17, 2.39, 15.72], [-2.16, 3.95, 16.81], [-2.37, 9.24, 17.39], [-0.1, 2.44, 18.24], [-8.58, 4.51, 6.92], [-8.59, 9.84, 7.73], [-10.74, 11.18, 8.36], [-10.74, 8.5, 9.41], [-8.59, 9.88, 10.35], [-10.74, 11.21, 11.17], [0.0, 4.59, 12.17], [-8.59, 10.05, 13.08], [-10.56, 11.56, 14.01], [0.04, 5.08, 15.07], [-8.41, 10.45, 15.72], [-10.73, 11.77, 16.71], [-10.6, 9.15, 17.77], [-8.41, 10.59, 18.34], [-6.44, 8.54, 6.92], [-6.44, 5.82, 7.73], [-8.59, 7.16, 8.36], [-8.59, 4.48, 9.41], [-6.44, 5.86, 10.35], [-8.59, 7.19, 11.17], [-8.59, 4.59, 12.17], [-6.45, 6.03, 13.08], [-8.77, 7.54, 14.02], [-8.61, 5.09, 15.05], [-6.54, 6.37, 15.81], [-8.58, 7.76, 16.77], [-8.71, 5.11, 17.81], [-6.34, 6.65, 18.53], [-10.5, 7.97, 31.56], [-0.03, 6.86, 30.84], [-8.44, 8.85, 30.75], [-2.05, 5.96, 28.79], [-10.43, 7.93, 28.38], [-0.07, 6.92, 27.93], [-9.6, 9.89, 26.2], [-1.92, 5.86, 25.76], [-10.35, 7.86, 25.31], [-9.27, 6.91, 23.47], [-9.54, 9.94, 23.19], [-1.75, 5.9, 22.54], [-1.2, 5.44, 20.18], [-4.0, 5.04, 20.76], [-9.57, 9.91, 20.31], [-5.12, 5.96, 31.56], [-5.4, 8.87, 30.84], [-3.07, 6.84, 30.75], [-7.42, 7.97, 28.79], [-5.06, 5.92, 28.38], [-5.44, 8.93, 27.93], [-4.23, 7.88, 26.2], [-7.29, 7.87, 25.76], [-4.98, 5.85, 25.31], [-3.7, 4.96, 23.59], [-4.21, 7.92, 23.17], [-7.23, 7.81, 22.77], [-6.15, 6.83, 20.95], [-9.06, 7.04, 20.44], [-4.26, 7.98, 18.98], [-2.44, 8.98, 31.56], [-2.71, 3.85, 30.84], [-0.38, 1.82, 30.75], [-4.73, 2.95, 28.79], [-2.38, 8.93, 28.38], [-2.76, 3.9, 27.93], [-1.54, 2.86, 26.2], [-4.6, 2.84, 25.76], [-2.29, 8.87, 25.31], [-1.11, 7.97, 23.47], [-1.57, 2.89, 23.19], [-4.54, 2.9, 22.73], [-3.44, 1.92, 20.85], [-6.48, 9.77, 20.73], [-2.0, 3.33, 19.28], [-7.81, 10.99, 31.56], [-8.08, 5.86, 30.84], [-5.75, 3.83, 30.75], [-10.1, 4.96, 28.79], [-7.75, 10.94, 28.38], [-8.13, 5.91, 27.93], [-6.91, 4.87, 26.2], [-9.97, 4.85, 25.76], [-7.66, 10.88, 25.31], [-6.49, 9.88, 23.6], [-6.89, 4.85, 23.16], [-9.85, 4.85, 22.54], [-8.48, 4.04, 20.49], [-0.88, 8.37, 20.26], [-6.39, 4.09, 19.13]], "largest_force_eV_per_A": 0.064}, "notes_on_the_results": {"warnings": ["The crystals have begun to react or mix, and the values include that. These atoms have lost at least half of their shortest bonds to their own crystal, and are bonded to the other: 1 Si of YSi₂ (from Si to Ru)."]}, "run_times": ["structure search with the learned potential PET-MAD and D3 (130 atoms): 387 s on 16 vCPUs (AMD EPYC).", "r²SCAN+rVV10 relaxation of a slab in our DFT code, 5 runs (60 to 130 atoms): 69 to 324 s each on 16 vCPUs (AMD EPYC, Intel Xeon).", "r²SCAN+rVV10 single point of a slab in our DFT code, 5 runs (60 to 130 atoms): 35 to 325 s each on 16 vCPUs (AMD EPYC)."]}